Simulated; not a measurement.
{"formula": "Rh7Bi4S4", "space_group": "C2/m", "property": "barrier to an atom's migration", "of": {"atom": "S", "mechanism": "interstitial", "path": "the easiest"}, "method": {"name": "r²SCAN in a supercell, on paths from nudged elastic bands in the learned potential PET-MAD", "program": "The DFT code, with UPET 0.3.1 and ASE 3.30 for the paths", "known_error": ""}, "notes": ["The barrier is the least energy, above the lowest form of one isolated interstitial, at which the hops that were found join into an endless path. The energy to make the interstitial, its binding to other defects, and zero-point motion are left out.", "The supercell has 60 atoms and repeats every 11.2 Å, with the crystal's lattice held. The interstitial is neutral, since the crystal is a metal.", "The potential's own figures, the hops' lengths and the size corrections come from structures that the learned potential PET-MAD relaxed and DFT didn't. The potential was trained on r²SCAN.", "Each energy has its own size correction, for the strain between the defect and its periodic copies, which the potential finds in a cell of 300 atoms.", "The search follows a limited number of forms and hops, and can miss a lower path.", "Fixed settings of the search for hops, unless a run says otherwise: BFGS relaxes the defect's forms to 0.015 eV/Å or for 150 steps, whichever comes first. Each hop is first relaxed halfway along, in up to 5 of the roomiest ways past the atoms in between. Only hops that may bear on a barrier, and a few more, get a band, by one of those ways. Another way gets one only if its middle lies below that band's top, so a lower way can be missed. A band starts with 5 to 9 images between its ends, and has springs of 1 eV/Å² and the improved tangent. FIRE moves it to 0.3 eV/Å or for 25 steps, and then, with its top image climbing and looser limits for the others, to 0.04 eV/Å or for 80 steps. A band that passes a resting place is split there. A top image that hasn't settled is then moved on its own, by BFGS. A hop is given up if its ends relax to other places, if over 0.12 eV/Å is left on its top image, or if an atom jumps over 2.2 Å between images. In a larger cell BFGS relaxes each form and saddle to 0.01 eV/Å or for 110 steps, with a saddle kept from moving along its unstable mode, or along its band if none is found. It counts as lost there if its fastest atom's distance to one of its 4 nearest neighbours changes by over 0.3 Å. Any band still running 120 minutes into the search is stopped, and so is any relaxation at 180 minutes.", "Fixed settings of the denser bands in PET-MAD: up to 12 hops that still have no saddle, and may decide the easiest path or the barrier that was asked for, get such bands from two starts, and keep the lower. Those have 7 to 35 images between their ends, whatever number the run has set, and springs of 5 eV/Å². FIRE moves them whole for up to 250 steps, and only then do their top images climb, by BFGS. They are given up 220 minutes into the search, and in this potential the search's other two limits on time are 180 minutes longer than usual.", "Fixed settings of DFT's correction of a hop: it takes up to 10 quasi-Newton steps, which start from the potential's force constants and move no atom over 0.2 Å. They end once the next is predicted to change the energy by under 0.02 eV, or 0.06 after the last that is allowed, and that change is added. A saddle whose first forces reach 0.15 eV/Å (rms) is also tested by a step off it, if any step is left.", "The values leave out spin–orbit coupling."], "structure": {"cell": {"a": 11.505, "b": 7.973, "c": 7.903, "beta": 127.24}, "sites": [["Rh", "2a", 0, 0, 0], ["Rh", "4f", 0.25, 0.25, 0.5], ["Rh", "4h", 0, 0.1888, 0.5], ["Rh", "4i", 0.4763, 0, 0.1574], ["Bi", "4i", 0.247, 0, 0.7507], ["Bi", "4i", 0.3097, 0, 0.3061], ["S", "8j", 0.0063, 0.2125, 0.2124]], "relaxed_in": "r²SCAN", "starting_structure": "a calculated one from the Materials Cloud three-dimensional crystals database, as copied in the data set Massive Atomic Diversity"}, "values": {"barrier_eV": 0.66, "path_crosses_the_crystal": "along b", "hops_calculated_in_DFT": [{"between": "form B and form D", "length_Å": 1.7, "saddle_above_the_lowest_form_eV": 0.4}, {"between": "form B and form D", "length_Å": 3.66, "saddle_above_the_lowest_form_eV": 0.66}, {"between": "form A and form D", "length_Å": 2.76, "saddle_above_the_lowest_form_eV": 0.67}, {"between": "form C and form C", "length_Å": 2.19, "saddle_above_the_lowest_form_eV": 0.81}], "energy_above_the_lowest_form_eV": {"form B": 0.0, "form A": 0.16, "form D": 0.27, "form C": 0.28}, "neighbours_of_the_moving_atom": {"at_the_limiting_saddle": "2 Rh at 2.21 to 2.27 Å and 1 Bi at 2.53 Å", "nearest_other_atom_there": "Rh at 2.80 Å", "nearest_Rh_there_had_they_not_moved": "1.72 to 2.12 Å"}, "size_correction_in_the_barrier_eV": 0.05, "by_the_learned_potential_alone": {"barrier_eV": 0.63, "energies_along_the_limiting_hop_without_size_correction_eV": [0.04, 0.07, 0.11, 0.1, 0.08, 0.08, 0.07, 0.07, 0.06, 0.02, 0.0, 0.03, 0.12, 0.25, 0.37, 0.45, 0.54, 0.57, 0.55, 0.54, 0.5, 0.48, 0.48, 0.48, 0.48, 0.49, 0.5, 0.55, 0.62, 0.55, 0.38, 0.25, 0.2, 0.18, 0.17, 0.17], "limiting_hop_bows_by_Å": 1.6}}, "ground_state": {"method": "r²SCAN", "program": "dft", "energy_above_hull_meV_per_atom": 8, "magnetic_order": "none"}, "notes_on_the_results": {"notes": ["As the potential relaxes it, without DFT, the interstitial can rest in several forms. Form A is at (0.20, 0.50, 0.41), with 3 Rh at 2.21 to 2.31 Å and 2 Bi at 2.58 to 2.67 Å. Form B, which is 0.09 eV lower, is at (0.13, 0.42, 0.53), with 3 Rh at 2.28 to 2.37 Å, 1 Bi at 2.53 Å and 1 S at 2.72 Å (1 atom of Bi has moved 1.3 Å). Form C, which is 0.07 eV higher, is at (0.29, 0.12, 0.01), with 1 Rh at 2.27 Å and 2 Bi at 2.51 to 2.68 Å. Form D, which is 0.01 eV higher, is at (0.30, 0.25, 0.30), with 2 Rh at 2.23 Å and 2 Bi at 2.59 Å.", "The path passes a resting place that DFT didn't calculate, and that the potential, on a structure that it alone relaxed, puts within 0.07 eV of the lowest form. If DFT had it lower than that form, the barrier would be higher by the difference. The path also needs 1 other kind of hop, with a lower saddle, which this calculation left to the potential.", "In the potential, and before any correction for the cell's size, the limiting hop has a resting place on the way, 0.62 eV below the saddle.", "On the potential's interstitial and saddle, r²SCAN found forces of 0.12 eV/Å (rms). Relaxing them in r²SCAN moved atoms by up to 0.20 Å. That took 1 step for the interstitial and 1 step for the saddle.", "Of 28 candidate hops, the potential has a finished band for 17. The search dropped 2 of the 28 beforehand, for lying over about 5 eV halfway or for sliding to another resting place. With no correction for the cell's size, it has the limiting hop's top at 0.62 eV. The lowest hops that this calculation left to the potential are one from form B to form A, of 1.66 Å, with its top at 0.11 eV; one from form B to form B, of 1.33 Å along b, at 0.12 eV; one from form C to form C, of 1.95 Å along b, at 0.27 eV. Those with no finished band include one from form B to form C, in which 2 atoms move, by 2.57 and 2.39 Å, whose roughly relaxed middle lies at 0.67 eV.", "No barrier is given for all three directions, since one candidate hop's saddle wasn't reached or wasn't sought, and the learned potential's rough energy halfway along it, 0.86 eV in this supercell, leaves open that this hop gives a lower path, once 0.13 eV is allowed for that energy's error.", "In the supercell the potential has 0.62 eV for the saddle that limits its own easiest path, and on the same structures, with no atom moved, a second potential, PET-OMat, has 0.37 eV."]}, "run_times": {"this_property": ["The learned potential PET-MAD, relaxations and nudged elastic bands for an interstitial's hops, then single points of the smaller cell in PET-OMat (61 atoms, at least 17 paths, minima and saddles relaxed again with 301 atoms): 4.0 h on 16 vCPUs (AMD EPYC).", "The learned potential PET-MAD, finite-difference Hessian to precondition DFT's steps, 8 runs (61 atoms): 37 to 45 s each on 4 vCPUs (Intel Xeon), summing to 5.4 min.", "r²SCAN single point, 17 runs (61 atoms, 60 k-points): 86 s to 5.2 min each on 16 vCPUs (AMD EPYC), summing to 38 min.", "Together these used 75 vCPU-hours."]}}